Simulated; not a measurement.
{"material": "amorphous Ta₈₄Ge₉Ti₇ oxide", "family": "optical oxide films and glasses", "design": {"base": "Ta", "second": "Ti", "second_percent": 7, "third": "Ge", "third_percent": 9, "fourth": null, "fourth_percent": 0}, "nominal_atomic_percent": {"Ge": 2.63, "O": 70.76, "Ta": 24.56, "Ti": 2.05}, "method": "The learned potential PET-MAD-S 1.6 cooled 6 melts of about 99 atoms (starting temperature 3800 to 4400 K) at 84 to 97 K/ps, with its pressure corrected to DFT's, to 45% of their starting temperature, and then to 300 K in a few ps. r²SCAN+rVV10 then relaxed each glass's atoms and volume at 0 K. Springs kept the hot anions from pairing. So fast a quench leaves more disorder than a real glass has, and the composition may really crystallise or unmix. VASP then calculated the cells in r²SCAN+rVV10 at one k-point, without spin. A cell counts as relaxed if no force is over 0.15 eV/Å. A learned potential proposes how the ions follow a strain or a field, and directions in which it slides are pinned. That can leave one cell's modulus a fifth too high. The moduli are Voigt's averages, an upper bound. Neighbours are counted within 1.32 times the cation's usual distance to its three nearest anions, and their means are over the cations. The mean bond length averages each kind of bond's median. The formation energy is from the elements' crystals and molecules, whose runs had their own cutoff and k-meshes, with no correction. The electrons' responses are plain r²SCAN's. The spectrum is of independent electrons on a finer mesh, with the empty bands raised by HSE06's shift. Tauc's line is fitted where α is 30,000 to 200,000 per cm, and no gap is given where it ends well below the cells' lowest transitions. The index is at 633 nm, from ε∞ in a finite field, with that spectrum's dispersion.", "check_against_measurements": {"summary": "Against measurements on dense films and bulk glasses of oxides and oxynitrides, this method's mean error, and its root-mean-square error in a change, were: density 1% low and 5% (45 cases); Young's modulus 18% low and 21% (29 cases); index 1% high and 3% (34 cases); dielectric constant κ 3% low and 37% (76 cases); Tauc gap 13% low and 23% (31 cases, and 1 with no value). Over amorphous materials of all sorts, they were 1% high and 2% for 50 bond lengths, and 1% high and 13% for 53 coordination numbers. No formation energy or thermal conductivity was compared.", "properties": {"density": {"bar": "met", "least_change_taken_as_resolved": "12%"}, "Young's modulus": {"bar": "missed, with an error in a change of 21% (23% among films), against a bar of 11% and 64% for predicting no change", "least_change_taken_as_resolved": "26%"}, "refractive index": {"bar": "missed, with an error in a change of 4.1% among films, against a bar of 3.5% and 19% for predicting no change", "least_change_taken_as_resolved": "7%"}, "dielectric constant κ": {"bar": "missed, with an error in a change of 37% (45% among films), against a bar of 15% and 90% for predicting no change", "least_change_taken_as_resolved": "57%"}, "Tauc gap": {"bar": "missed, with an error in a change of 23%, against a bar of 9% and 39% for predicting no change", "least_change_taken_as_resolved": "26%"}, "mean bond length": {"bar": "missed, with an error in a change of 2.7% among films, against a bar of 2% and 22% for predicting no change", "least_change_taken_as_resolved": "4%"}, "mean coordination number": {"bar": "missed, with an error in a change of 13% (15% among films), against a bar of 10% and 69% for predicting no change", "least_change_taken_as_resolved": "17%"}}}, "density_g_per_cm3": {"mean": 7.121, "standard_error": 0.126, "cells": 6}, "youngs_modulus_gpa": {"mean": 91.3, "standard_error": 8.303, "cells": 6}, "refractive_index": {"mean": 2.097, "standard_error": 0.026, "cells": 4}, "static_dielectric_constant": {"mean": 18.318, "standard_error": 1.026, "cells": 4}, "tauc_gap_ev": {"mean": 4.558, "standard_error": 0.003, "cells": 4}, "mean_coordination": {"mean": 5.54, "standard_error": 0.078, "cells": 6}, "mean_bond_length_angstrom": {"mean": 1.943, "standard_error": 0.004, "cells": 6}, "formation_energy_ev_per_atom": {"mean": -2.931, "standard_error": 0.008, "cells": 6}, "reuss_lower_bound_on_youngs_modulus_gpa": 77.826, "neighbours": {"Ge": {"O": {"number": 4.438, "median_distance_angstrom": 1.779}}, "O": {"Ge": {"number": 0.169, "median_distance_angstrom": 1.779}, "Ta": {"number": 1.974, "median_distance_angstrom": 1.959}, "Ti": {"number": 0.147, "median_distance_angstrom": 1.921}}, "Ta": {"O": {"number": 5.692, "median_distance_angstrom": 1.959}}, "Ti": {"O": {"number": 5.167, "median_distance_angstrom": 1.921}}}, "spectrum": {"note": "Near and below the gap it includes the defect states that so fast a quench leaves.", "photon_energy_ev": [3.6, 4.1, 4.6, 5.1, 5.6, 6.1, 6.6, 7.1, 7.6], "epsilon_2": [0.0, 0.0, 0.052, 0.702, 2.451, 4.266, 5.378, 5.531, 5.051]}, "notes_on_the_results": {"remarks": ["HSE06's highest filled and lowest empty levels at Γ, which may be a defect's, lie 4.52, 4.69, 4.48, 4.63 eV apart in the cells. It puts the six levels on each side of the gap 1.14 eV further apart, on average, than r²SCAN does.", "Tauc's line is fitted to the cells' mean r²SCAN spectrum of independent electrons, raised by that much, where α is 30,000 to 200,000 cm⁻¹. α first reaches 10,000 cm⁻¹ at 4.70 eV and 100,000 cm⁻¹ at 5.25 eV.", "The cells' own indices are 2.038, 2.082, 2.162, 2.103, and those cells' mean density is 7.098 g/cm³."]}, "run_times": ["melt and quench on the learned potential PET-MAD-S 1.6 (with VASP's single points, to correct its pressure), 6 runs (96 to 103 atoms): 4,117 to 9,605 s each on 4 vCPUs (AMD EPYC, Intel Xeon).", "r²SCAN+rVV10 relaxation in VASP, 6 runs (96 to 103 atoms): 1,075 to 14,752 s each on 16 vCPUs (AMD EPYC).", "r²SCAN response to a field in VASP, 4 runs (96 to 99 atoms): 1,300 to 3,611 s each on 16 vCPUs (AMD EPYC, Intel Xeon).", "r²SCAN response to a field in VASP (again, by damped steps, as the Born charges had missed their sum rule), 2 runs (96 to 99 atoms): 3,977 to 4,367 s each on 16 vCPUs (AMD EPYC).", "r²SCAN+rVV10 force constants in VASP, 4 runs (96 to 99 atoms): 875 to 2,023 s each on 16 vCPUs (AMD EPYC, Intel Xeon).", "r²SCAN+rVV10 elastic constants in VASP, 6 runs (96 to 103 atoms): 2,330 to 3,095 s each on 16 vCPUs (AMD EPYC).", "HSE06 levels in VASP, 4 runs (96 to 99 atoms): 185 to 417 s each on 16 vCPUs (AMD EPYC, Intel Xeon).", "r²SCAN optical spectrum in VASP, 4 runs (96 to 99 atoms): 842 to 2,640 s each on 16 vCPUs (AMD EPYC)."]}